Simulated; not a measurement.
{"formula": "Cs2GeSe3", "space_group": "C2/m", "property": "surface energy and band edges", "of": {"face": "(1 1 -1)", "termination": "Cs, with Se at 0.51 Å beneath it as cut"}, "method": {"name": "r²SCAN+rVV10 on a slab, with HSE06 for the band edges that are marked so", "program": "dft", "known_error": "In our tests on ten faces, ionisation energies were on average 0.4 eV off in HSE06 and 0.8 in r²SCAN, and up to 1.1 and 1.7 too low (MgO), and seven faces' affinities 0.3 and 0.4 eV off on average, and up to 0.9 and 1.2; the surface energy is untested."}, "notes": ["The cut breaks 13.4 Cs–Se (3.71 to 4.02 Å) bonds per nm², for the two new faces together.", "The slab is bare and stoichiometric. A learned potential (PET-OMat) chose its cut and starting positions, from which r²SCAN+rVV10 relaxed it, with its middle held. A reconstruction may have been missed.", "The remaining notes are on the crystal's structure and ground state.", "The gap in r²SCAN+rVV10 is typically 20 to 30% too narrow, by our tests."], "caution": "The crystal's structure or ground state is in some doubt; see the notes after the results.", "structure": {"cell": {"a": 14.068, "b": 7.383, "c": 10.244, "beta": 123.53}, "sites": [["Cs", "4i", 0.0847, 0, 0.3615], ["Cs", "4i", 0.2991, 0, 0.1782], ["Ge", "4i", 0.3844, 0, 0.8168], ["Se", "4g", 0, 0.2582, 0], ["Se", "4i", 0.2053, 0, 0.7722], ["Se", "4i", 0.3941, 0, 0.6001]], "relaxed_in": "r²SCAN+rVV10", "starting_structure": "a calculated one from the Materials Project", "slab": {"atoms": 36, "thickness_A": 17.8, "surface_cell": {"a": 7.94, "b": 9.4, "gamma": 87.0}}}, "values": {"surface_energy_J_per_m2": 0.2, "ionisation_energy_eV": 4.44, "electron_affinity_eV": 2.41, "ionisation_energy_hse06_eV": 4.8, "electron_affinity_hse06_eV": 2.13, "gap_at_face_eV": 2.03, "tensile_surface_stress_averaged_over_directions_N_per_m": 0.1, "outer_atoms_move_out_from_slab_middle_A": {"Cs": -0.22}}, "ground_state": {"method": "r²SCAN+rVV10", "program": "dft", "energy_above_hull_meV_per_atom": 0, "magnetic_order": "none"}, "notes_on_the_results": {"notes": ["The remaining notes are on the crystal's structure and ground state.", "Learned potentials relaxed some other structures of this formula and put them higher, and DFT didn't calculate them, so one may still be lower."]}, "run_times": {"this_property": ["The learned potential PET-OMat, first guess at the structure, which DFT may not use (12 atoms): 10 s on 4 vCPUs (AMD EPYC).", "The learned potential PET-OMat, screening and relaxations of candidate slabs, 3 runs (at most 128 atoms): from 45 s (1 face) to 6.9 min (14 faces) on 16 vCPUs (AMD EPYC), summing to 8.4 min.", "r²SCAN+rVV10 relaxation in a fixed cell, 10 runs (cell with vacuum): from 25 s (24 atoms, 6 k-points, 4 steps) to 51 s (36 atoms, 9 k-points, 5 steps) on 16 vCPUs (AMD EPYC), summing to 6.0 min.", "r²SCAN+rVV10 single point, 11 runs (cell with vacuum): from 11 s (24 atoms, 9 k-points) to 27 s (36 atoms, 9 k-points) on 16 vCPUs (AMD EPYC), summing to 3.4 min.", "r²SCAN+rVV10 single point, 7 runs: from 14 s (12 atoms, 3×3×3 k-mesh) to 40 s (24 atoms, 4 k-points, cell with vacuum) on 4 vCPUs (AMD EPYC), summing to 2.5 min.", "r²SCAN+rVV10 single point with band energies, 5 runs (36 atoms, 9 k-points, cell with vacuum): from 39 s (bands at 17 k-points) to 47 s (bands at 20 k-points) on 16 vCPUs (AMD EPYC), summing to 3.5 min.", "r²SCAN+rVV10 single point with band energies, 2 runs (12 atoms, bands at 1 k-point): 10 s (18 k-points) and 11 s (3×3×3 k-mesh) on 4 vCPUs (AMD EPYC).", "HSE06 single point with band energies (12 atoms, 3×3×3 k-mesh, bands at 2 k-points): 21 s on 16 vCPUs (AMD EPYC).", "HSE06 single point, 5 runs (24 atoms, 4 k-points, cell with vacuum): 36 to 55 s each on 16 vCPUs, summing to 3.9 min.", "Together these used 7.0 vCPU-hours.", "These runs were for 5 cuts of its faces together."]}}